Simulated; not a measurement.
{"material": "amorphous Zn₀.₈Si₀.₂O₀.₇₃N₀.₃₁ on GaN", "family": "amorphous insulators on GaN and silicon carbide", "design": {"channel": "GaN", "host": "Zn", "guest": "Si", "share": 0.2, "nitrogen": 0.3}, "what": "one cell of amorphous Zn₀.₈Si₀.₂O₀.₇₃N₀.₃₁", "formula": "Zn56N22O51Si14", "method": "Quenched from the melt with the learned potential PET-MAD, which also gave the vibrations, and relaxed with its cell in r²SCAN (our DFT code). The gap with vibrations is from one snapshot, so its difference from the gap at rest is noisy. A gap is at Γ. It passes over one filled level for every 20 anions, and up to as many empty ones that are spread over fewer than ten atoms. The optical permittivity is from r²SCAN in VASP.", "check_against_measurements": {"summary": "Barriers for holes were compared with 18 photoemission values from three groups, mostly of simple oxides on GaN. A change of insulator within one group's values was 0.63 eV off, against 1.03 eV for predicting no change, but among the metal oxides alone it was hardly better than predicting no change. Barriers for electrons failed the same check (1.6 eV off, no better than no change), and oxynitrides, the interface's own dipole and the other properties are unchecked.", "properties": {"barrier for holes": {"bar": "missed, with an error in a change of 0.63 eV, where 0.5 was allowed and predicting no change gives 1.03", "least_change_taken_as_resolved": "0.65 eV"}}, "failed": {"barrier for electrons": "an error in a change of 1.63 eV, against a bar of 0.50 and 1.60 for predicting no change"}}, "known_limit": "Against 12 measured cases on GaN and SiC, ten of this method's conduction edges were within about 0.8 eV, as often high as low. MgO's was about 3 eV too low, and that of an oxide of Al and Ti 1.5 eV too high. So a change in the barrier for electrons between insulators was no better than predicting none.", "caveats": ["By our own rule, a cell is partly crystallised if its cations' strongest Bragg peak is over half a perfect crystal's. Glassy ones have 0.15 to 0.4 of it, and some lie between.", "The hybrid's gaps of these glasses can miss those of real films by about 2 eV either way. Silica's is 9.9 eV against a measured 8.9 (Afanas'ev and Stesmans, 2000), and MgO's barriers on GaN are 2.3 eV for holes and 0.1 for electrons, against a measured 1.2 and 2.8 (Supardan and colleagues, 2019)."], "quench_ps": 15.3, "partly_crystallised": false, "density_g_cm3": 4.356, "optical_permittivity_zz": 3.864, "gap_ev": {"r2scan": 1.767, "hse06": 2.802, "dielectric_dependent_pbe0": 3.601, "dielectric_dependent_pbe0_with_vibrations": 3.382}, "cations": {"Si": {"anions_around": 4.0, "median_bond_angstrom": 1.647}, "Zn": {"anions_around": 3.518, "median_bond_angstrom": 1.965}}, "largest_force_left_ev_angstrom": 0.039, "structure_from_learned_potential": {"lattice_angstrom": [[12.576, 0.0, 0.0], [0.0, 12.576, 0.0], [0.0, 0.0, 12.576]], "sites_fractional": [["N", 0.5381, 0.3819, 0.6362], ["Zn", 0.4258, 0.7597, 0.9215], ["O", 0.4209, 0.6045, 0.6931], ["N", 0.513, 0.0631, 0.1492], ["O", 0.9456, 0.9422, 0.238], ["Zn", 0.3253, 0.0484, 0.5433], ["N", 0.6676, 0.2861, 0.1296], ["Zn", 0.8233, 0.6585, 0.0156], ["O", 0.2381, 0.3119, 0.4083], ["O", 0.3314, 0.5367, 0.3221], ["O", 0.7559, 0.7228, 0.8767], ["Zn", 0.0483, 0.5595, 0.3705], ["O", 0.5824, 0.1028, 0.6548], ["Zn", 0.9593, 0.2741, 0.024], ["N", 0.7471, 0.4725, 0.7704], ["O", 0.9478, 0.9462, 0.9835], ["Zn", 0.09, 0.0856, 0.4406], ["O", 0.8869, 0.2937, 0.1649], ["Si", 0.4671, 0.2254, 0.8939], ["N", 0.7786, 0.1187, 0.2402], ["O", 0.6296, 0.7359, 0.1009], ["Zn", 0.6554, 0.0275, 0.1964], ["Si", 0.3162, 0.579, 0.7734], ["O", 0.3646, 0.9914, 0.6859], ["O", 0.9268, 0.5684, 0.9428], ["Zn", 0.508, 0.9858, 0.0163], ["Zn", 0.2275, 0.3442, 0.808], ["Zn", 0.9725, 0.4115, 0.209], ["Si", 0.7217, 0.8233, 0.1341], ["Zn", 0.6942, 0.435, 0.1522], ["N", 0.468, 0.3128, 0.2719], ["Zn", 0.8005, 0.4707, 0.9163], ["Zn", 0.3628, 0.4134, 0.9772], ["Zn", 0.3318, 0.1423, 0.0446], ["O", 0.9898, 0.3884, 0.6903], ["N", 0.5938, 0.2655, 0.8587], ["N", 0.5139, 0.8802, 0.9065], ["Zn", 0.5384, 0.9685, 0.457], ["Si", 0.7979, 0.4934, 0.3842], ["O", 0.0264, 0.4233, 0.0636], ["O", 0.6787, 0.0255, 0.439], ["Si", 0.1394, 0.7705, 0.2556], ["Zn", 0.1266, 0.2831, 0.3079], ["Zn", 0.3808, 0.636, 0.4184], ["Zn", 0.3967, 0.3751, 0.7049], ["Zn", 0.7202, 0.1597, 0.3703], ["Zn", 0.0931, 0.1218, 0.691], ["O", 0.273, 0.0394, 0.1427], ["O", 0.3215, 0.4917, 0.1056], ["N", 0.7399, 0.7182, 0.6486], ["O", 0.09, 0.8297, 0.8793], ["Zn", 0.7142, 0.6172, 0.7619], ["Si", 0.8155, 0.9976, 0.7323], ["O", 0.8683, 0.8127, 0.3896], ["Zn", 0.6517, 0.8245, 0.9133], ["Si", 0.6562, 0.825, 0.6248], ["Zn", 0.2266, 0.4651, 0.4066], ["O", 0.5243, 0.5925, 0.4598], ["Zn", 0.9627, 0.855, 0.1085], ["O", 0.5406, 0.8161, 0.6821], ["N", 0.3215, 0.7422, 0.5101], ["Zn", 0.4776, 0.9349, 0.7678], ["Zn", 0.3818, 0.2608, 0.3816], ["Si", 0.1192, 0.141, 0.9061], ["O", 0.0734, 0.8221, 0.3562], ["O", 0.7957, 0.4588, 0.5124], ["O", 0.0806, 0.4483, 0.8654], ["Zn", 0.4143, 0.4495, 0.2286], ["O", 0.2445, 0.3613, 0.6497], ["O", 0.7221, 0.9265, 0.6695], ["N", 0.4167, 0.2687, 0.0134], ["Zn", 0.8515, 0.4431, 0.6638], ["Zn", 0.9281, 0.0941, 0.2755], ["Zn", 0.5224, 0.2223, 0.5793], ["Zn", 0.513, 0.2298, 0.1449], ["Si", 0.011, 0.3488, 0.8132], ["O", 0.1165, 0.4287, 0.2666], ["O", 0.749, 0.0385, 0.839], ["Zn", 0.4221, 0.7462, 0.6196], ["Zn", 0.7139, 0.1112, 0.5713], ["O", 0.9142, 0.4908, 0.3285], ["Zn", 0.6744, 0.2646, 0.9808], ["O", 0.3863, 0.1973, 0.5191], ["Zn", 0.6282, 0.1242, 0.7957], ["Zn", 0.8422, 0.7814, 0.7541], ["Zn", 0.8338, 0.7041, 0.2755], ["Zn", 0.3228, 0.8527, 0.4078], ["O", 0.312, 0.6793, 0.8564], ["N", 0.1247, 0.5407, 0.4962], ["O", 0.1108, 0.6445, 0.2533], ["N", 0.397, 0.9848, 0.4077], ["Zn", 0.6041, 0.5867, 0.3327], ["Zn", 0.2331, 0.2468, 0.5529], ["Si", 0.006, 0.9226, 0.8681], ["Zn", 0.5012, 0.5217, 0.5882], ["O", 0.8414, 0.0954, 0.6546], ["O", 0.5562, 0.5548, 0.1903], ["O", 0.2433, 0.1072, 0.9147], ["Zn", 0.5949, 0.3181, 0.3505], ["Zn", 0.183, 0.731, 0.9427], ["Zn", 0.1282, 0.4641, 0.6284], ["O", 0.131, 0.5971, 0.0132], ["Si", 0.5993, 0.6097, 0.0756], ["O", 0.8086, 0.1675, 0.0273], ["Zn", 0.1767, 0.5296, 0.161], ["N", 0.8415, 0.7574, 0.1338], ["O", 0.061, 0.0435, 0.8375], ["Zn", 0.7382, 0.893, 0.3943], ["Zn", 0.3558, 0.6327, 0.0708], ["O", 0.6314, 0.8316, 0.4974], ["O", 0.2641, 0.8047, 0.2715], ["N", 0.7518, 0.6213, 0.3724], ["N", 0.6545, 0.2435, 0.4752], ["O", 0.1114, 0.8258, 0.141], ["Zn", 0.6677, 0.3759, 0.5471], ["N", 0.712, 0.5391, 0.0393], ["Zn", 0.2633, 0.8857, 0.1268], ["O", 0.2093, 0.5857, 0.6999], ["O", 0.4965, 0.6195, 0.9976], ["Zn", 0.2074, 0.6537, 0.5545], ["Zn", 0.4197, 0.028, 0.2636], ["N", 0.3349, 0.4568, 0.8331], ["N", 0.1016, 0.2434, 0.8149], ["O", 0.9064, 0.3315, 0.8872], ["Zn", 0.814, 0.0215, 0.9794], ["Zn", 0.3328, 0.0911, 0.7893], ["Zn", 0.1336, 0.1003, 0.1668], ["N", 0.0714, 0.1465, 0.2955], ["O", 0.7131, 0.9179, 0.0442], ["O", 0.0737, 0.164, 0.0255], ["O", 0.312, 0.7724, 0.0393], ["O", 0.3829, 0.2413, 0.7933], ["O", 0.6873, 0.8788, 0.246], ["N", 0.9129, 0.9109, 0.77], ["Si", 0.783, 0.2171, 0.1478], ["O", 0.4766, 0.0939, 0.8954], ["Zn", 0.7514, 0.6762, 0.5082], ["Si", 0.0406, 0.5147, 0.9725], ["Si", 0.9653, 0.8948, 0.3573], ["O", 0.7117, 0.4236, 0.3154], ["Zn", 0.6249, 0.3823, 0.7667], ["N", 0.1709, 0.106, 0.5651], ["O", 0.9649, 0.9957, 0.4348]]}, "structure_after_r2scan": {"lattice_angstrom": [[12.301, -0.292, 0.119], [-0.292, 13.069, 0.235], [0.119, 0.235, 12.292]], "sites_fractional": [["N", 0.5329, 0.3761, 0.6335], ["Zn", 0.4336, 0.7616, 0.9282], ["O", 0.4287, 0.5892, 0.6853], ["N", 0.5216, 0.0716, 0.1497], ["O", 0.9653, 0.9412, 0.2571], ["Zn", 0.3181, 0.0388, 0.5428], ["N", 0.6917, 0.2935, 0.12], ["Zn", 0.8202, 0.6743, 0.0234], ["O", 0.2282, 0.298, 0.4312], ["O", 0.3199, 0.5154, 0.3245], ["O", 0.7646, 0.7371, 0.8742], ["Zn", 0.0455, 0.5523, 0.3735], ["O", 0.585, 0.1048, 0.6586], ["Zn", 0.0178, 0.2913, 0.0366], ["N", 0.7383, 0.4947, 0.7734], ["O", 0.9359, 0.9401, 0.9724], ["Zn", 0.1177, 0.072, 0.4313], ["O", 0.915, 0.2888, 0.1584], ["Si", 0.4862, 0.2216, 0.8903], ["N", 0.7962, 0.1206, 0.2318], ["O", 0.6197, 0.7431, 0.1065], ["Zn", 0.6549, 0.0392, 0.2208], ["Si", 0.3247, 0.5696, 0.7738], ["O", 0.3649, 0.9946, 0.6909], ["O", 0.9255, 0.5835, 0.9657], ["Zn", 0.5249, 0.9879, 0.0203], ["Zn", 0.2013, 0.3652, 0.8332], ["Zn", 0.9699, 0.4189, 0.2082], ["Si", 0.7114, 0.8338, 0.1339], ["Zn", 0.6969, 0.4372, 0.1478], ["N", 0.4643, 0.3107, 0.2694], ["Zn", 0.7866, 0.4991, 0.9242], ["Zn", 0.3728, 0.3972, 0.9827], ["Zn", 0.3497, 0.1299, 0.0318], ["O", 0.9681, 0.3805, 0.7005], ["N", 0.6167, 0.2642, 0.8543], ["N", 0.5186, 0.8867, 0.9096], ["Zn", 0.5258, 0.9665, 0.453], ["Si", 0.7922, 0.5014, 0.3852], ["O", 0.048, 0.4432, 0.0685], ["O", 0.6609, 0.039, 0.4045], ["Si", 0.1267, 0.7474, 0.2403], ["Zn", 0.1254, 0.2707, 0.3159], ["Zn", 0.3664, 0.6258, 0.4071], ["Zn", 0.3818, 0.3695, 0.7122], ["Zn", 0.7518, 0.1815, 0.3576], ["Zn", 0.0438, 0.9903, 0.6243], ["O", 0.285, 0.0227, 0.133], ["O", 0.3226, 0.4829, 0.0983], ["N", 0.745, 0.7371, 0.6442], ["O", 0.0997, 0.8593, 0.8674], ["Zn", 0.7123, 0.633, 0.756], ["Si", 0.8191, 0.004, 0.7123], ["O", 0.8525, 0.8271, 0.4089], ["Zn", 0.6551, 0.8293, 0.9062], ["Si", 0.651, 0.8306, 0.6343], ["Zn", 0.2128, 0.4428, 0.4262], ["O", 0.5137, 0.6003, 0.4584], ["Zn", 0.9597, 0.8688, 0.1123], ["O", 0.5322, 0.805, 0.691], ["N", 0.3199, 0.7292, 0.5034], ["Zn", 0.4717, 0.934, 0.7717], ["Zn", 0.3766, 0.2612, 0.3917], ["Si", 0.1121, 0.1529, 0.915], ["O", 0.0312, 0.7668, 0.3336], ["O", 0.7932, 0.4605, 0.5136], ["O", 0.0547, 0.4705, 0.8589], ["Zn", 0.4231, 0.449, 0.2259], ["O", 0.2236, 0.3409, 0.6701], ["O", 0.7116, 0.9214, 0.7049], ["N", 0.4317, 0.2657, 0.0086], ["Zn", 0.8423, 0.4561, 0.6657], ["Zn", 0.9421, 0.0898, 0.2611], ["Zn", 0.4953, 0.2173, 0.6225], ["Zn", 0.5295, 0.2347, 0.1388], ["Si", 0.9811, 0.3642, 0.8324], ["O", 0.1086, 0.4102, 0.2838], ["O", 0.7851, 0.0666, 0.8191], ["Zn", 0.4285, 0.7276, 0.6103], ["Zn", 0.6942, 0.1164, 0.5459], ["O", 0.9077, 0.4972, 0.3193], ["Zn", 0.7285, 0.282, 0.957], ["O", 0.3777, 0.1885, 0.5298], ["Zn", 0.6583, 0.141, 0.7848], ["Zn", 0.8495, 0.8003, 0.7495], ["Zn", 0.8314, 0.7119, 0.2738], ["Zn", 0.3119, 0.8458, 0.4097], ["O", 0.3307, 0.6655, 0.8537], ["N", 0.1149, 0.5299, 0.5049], ["O", 0.1206, 0.6234, 0.242], ["N", 0.3817, 0.9794, 0.4052], ["Zn", 0.6055, 0.5903, 0.335], ["Zn", 0.2154, 0.2225, 0.5804], ["Si", 0.0109, 0.9435, 0.8612], ["Zn", 0.5028, 0.5091, 0.577], ["O", 0.8329, 0.0686, 0.6002], ["O", 0.5385, 0.5663, 0.1989], ["O", 0.2418, 0.138, 0.9038], ["Zn", 0.5924, 0.3086, 0.3494], ["Zn", 0.1603, 0.7622, 0.9617], ["Zn", 0.1182, 0.4489, 0.6384], ["O", 0.1438, 0.6149, 0.9863], ["Si", 0.5868, 0.6203, 0.082], ["O", 0.8202, 0.1669, 0.0181], ["Zn", 0.205, 0.5074, 0.1967], ["N", 0.8335, 0.7754, 0.1358], ["O", 0.0542, 0.064, 0.8451], ["Zn", 0.7337, 0.9129, 0.3929], ["Zn", 0.3163, 0.6112, 0.0114], ["O", 0.6262, 0.8595, 0.5079], ["O", 0.2413, 0.8056, 0.2717], ["N", 0.7574, 0.6267, 0.3782], ["N", 0.6796, 0.2487, 0.4616], ["O", 0.0988, 0.804, 0.1231], ["Zn", 0.6633, 0.3649, 0.5436], ["N", 0.7032, 0.5564, 0.0497], ["Zn", 0.276, 0.8754, 0.1247], ["O", 0.2132, 0.5688, 0.7036], ["O", 0.4911, 0.6277, 0.995], ["Zn", 0.2052, 0.6388, 0.5586], ["Zn", 0.4178, 0.0292, 0.2604], ["N", 0.3338, 0.4501, 0.8396], ["N", 0.0728, 0.2752, 0.8774], ["O", 0.8701, 0.3601, 0.906], ["Zn", 0.814, 0.0295, 0.9749], ["Zn", 0.3278, 0.0944, 0.7854], ["Zn", 0.1552, 0.0855, 0.1714], ["N", 0.0858, 0.1337, 0.2961], ["O", 0.7088, 0.9225, 0.0355], ["O", 0.0825, 0.1484, 0.046], ["O", 0.3052, 0.7698, 0.0316], ["O", 0.4129, 0.2333, 0.7775], ["O", 0.6786, 0.8871, 0.246], ["N", 0.9343, 0.9313, 0.74], ["Si", 0.8024, 0.2196, 0.1364], ["O", 0.4719, 0.0954, 0.9071], ["Zn", 0.7697, 0.7001, 0.503], ["Si", 0.0434, 0.5341, 0.9729], ["Si", 0.9743, 0.8728, 0.3704], ["O", 0.6956, 0.4413, 0.3183], ["Zn", 0.6234, 0.3911, 0.7647], ["N", 0.1638, 0.0796, 0.576], ["O", 0.0347, 0.9322, 0.465]]}, "run_times": ["r²SCAN and HSE06 on the channel's crystal in our DFT code (4 atoms): 11 s on 16 vCPUs (Intel Xeon).", "melt, quench and vibrations of the glass with PET-MAD, 6 runs (143 atoms): 1,059 to 3,430 s each on 4 vCPUs (AMD EPYC, Intel Xeon).", "r²SCAN relaxation of the glass in our DFT code, 6 runs (143 atoms): 361 to 1,495 s each on 16 vCPUs (Intel Xeon).", "levels of the glass in our DFT code, once with HSE06 and twice with dielectric-dependent PBE0, 6 runs (143 atoms): 1,026 to 1,611 s each on 16 vCPUs (Intel Xeon).", "melt and quench of the insulator on the channel with PET-MAD, 10 runs (329 atoms): 772 to 2,306 s each on 16 vCPUs (AMD EPYC, Intel Xeon).", "r²SCAN relaxation of the stack in our DFT code, 10 runs (419 atoms): 436 to 1,204 s each on 16 vCPUs (Intel Xeon)."]}